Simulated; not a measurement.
{"formula": "Cd2GeSiAs4", "space_group": "I-4", "property": "Seebeck coefficient against doping and temperature", "of": {"carriers": "electrons"}, "method": {"name": "Boltzmann equation at a constant relaxation time, on HSE06's bands with spin–orbit coupling, as our own script fitted them to its levels and r²SCAN's", "program": "The DFT code and BoltzTraP2 26.3.1", "known_error": "In our tests on 16 doped crystals with gaps under 1 eV in r²SCAN, it missed 66 measured coefficients by 20 μV/K in the median, and nine in ten by under 70."}, "notes": ["BoltzTraP2 interpolated the bands from 243 k-points that symmetry leaves distinct, and misses further points near the edges by about 2 meV.", "Each mass is that of one parabolic band with as many electrons and the same conductivity or Seebeck coefficient.", "The values without an axis are for grains of all orientations side by side.", "While one sign of carrier conducts, the coefficient depends on how the relaxation time changes with energy, and not on its length. The second set of values has scattering in proportion to the density of states, which in doped crystals missed measurements by more, nearly always falling short, and sometimes had the wrong sign.", "Doping only moves the Fermi level in the static crystal's bands, which is crude at 10²¹ per cm³. Phonon drag and polarons are left out, and whether the crystal can be so doped or so heated isn't calculated."], "caution": "Some of these results are doubtful; see the notes after them.", "structure": {"cell": {"a": 5.927, "c": 11.061}, "sites": [["Cd", "2a", 0, 0, 0], ["Cd", "2c", 0, 0.5, 0.25], ["Ge", "2b", 0, 0, 0.5], ["Si", "2d", 0, 0.5, 0.75], ["As", "8g", 0.2158, 0.2557, 0.6278]], "relaxed_in": "r²SCAN+rVV10", "starting_structure": "a calculated one from the Open Quantum Materials Database"}, "values": {"net_doping_per_cm3": [1e+18, 1e+19, 1e+20, 1e+21], "seebeck_coefficient_microvolt_per_K": {"300 K": [-165, -53, -49, null], "600 K": [-256, -110, -89, null], "900 K": [-338, -181, -128, null]}, "seebeck_coefficient_with_scattering_by_density_of_states_microvolt_per_K": {"300 K": [-114, -22, 15, null], "600 K": [-191, -44, 48, null], "900 K": [-248, -77, 40, null]}, "seebeck_coefficient_by_axis_microvolt_per_K": {"a": {"300 K": [-165, -53, -51, null], "600 K": [-258, -112, -93, null], "900 K": [-341, -185, -134, null]}, "c": {"300 K": [-164, -52, -44, null], "600 K": [-254, -107, -81, null], "900 K": [-332, -173, -117, null]}}, "conductivity_over_relaxation_time_1e18_per_ohm_m_s": {"300 K": [0.36, 2.8, 14, null], "600 K": [0.32, 2.6, 14, null], "900 K": [0.26, 2.2, 13, null]}, "conductivity_over_relaxation_time_by_axis_1e18_per_ohm_m_s": {"a": {"300 K": [0.35, 2.8, 15, null], "600 K": [0.31, 2.6, 14, null], "900 K": [0.26, 2.2, 13, null]}, "c": {"300 K": [0.38, 2.9, 14, null], "600 K": [0.33, 2.7, 13, null], "900 K": [0.27, 2.3, 12, null]}}, "undoped_seebeck_coefficient_microvolt_per_K": {"600 K": -558, "900 K": -380}, "undoped_seebeck_coefficient_with_scattering_by_density_of_states_microvolt_per_K": {"600 K": -845, "900 K": -560}, "undoped_seebeck_coefficient_by_axis_microvolt_per_K": {"a": {"600 K": -588, "900 K": -391}, "c": {"600 K": -507, "900 K": -359}}, "undoped_conductivity_over_relaxation_time_1e18_per_ohm_m_s": {"600 K": 0.00013, "900 K": 0.0069}, "undoped_conductivity_over_relaxation_time_by_axis_1e18_per_ohm_m_s": {"a": {"600 K": 0.00012, "900 K": 0.0067}, "c": {"600 K": 0.00014, "900 K": 0.0073}}, "undoped_carriers_of_each_sign_per_cm3": {"600 K": 320000000000000.0, "900 K": 2.1e+16}, "fermi_level_above_the_conduction_band_bottom_eV": {"300 K": [0.04, 0.2, 0.48, null], "600 K": [-0.01, 0.18, 0.45, null], "900 K": [-0.09, 0.13, 0.41, null]}, "conductivity_mass_in_electron_masses": {"300 K": [0.079, 0.1, 0.2, null], "600 K": [0.089, 0.11, 0.2, null], "900 K": [0.11, 0.13, 0.22, null]}, "seebeck_mass_in_electron_masses": {"300 K": [0.07, 0.083, 0.35, null], "600 K": [0.077, 0.094, 0.34, null], "900 K": [0.099, 0.13, 0.35, null]}, "highest_power_factor_over_relaxation_time_1e10_W_per_m_K2_s": {"300 K": 3.6, "600 K": 13, "900 K": 27}, "doping_at_that_power_factor_per_cm3": {"300 K": 1e+20, "600 K": 1e+20, "900 K": 2e+20}, "seebeck_coefficient_at_that_power_factor_microvolt_per_K": {"300 K": -46, "600 K": -83, "900 K": -115}, "with_a_coefficient_of_at_least_100_microvolt_per_K": {"highest_power_factor_over_relaxation_time_1e10_W_per_m_K2_s": {"300 K": 1.0, "600 K": 3.4}, "doping_at_that_power_factor_per_cm3": {"300 K": 2e+18, "600 K": 1e+19}, "seebeck_coefficient_at_that_power_factor_microvolt_per_K": {"300 K": -134, "600 K": -100}}, "gap_of_these_bands_eV": 1.01}, "ground_state": {"method": "r²SCAN+rVV10", "program": "dft", "energy_above_hull_meV_per_atom": 0, "magnetic_order": "none"}, "notes_on_the_results": {"notes": ["The bands are r²SCAN's, corrected by a fit to HSE06's own levels at 39 k-points. Near the edges the fit misses a point that is left out of it by about 3 meV, on average.", "The bands have a gap of 1.01 eV, against a gap of 0.62 eV in r²SCAN with spin–orbit coupling.", "Within 0.3 eV of their bottom, the conduction bands have minima at Γ (one valley).", "The undoped values hang on the gap, and the coefficient above all on the assumption that electrons and holes have the same relaxation time. At 600 and 900 K they hold only for a perfect crystal, since a real one's defects can outnumber so few carriers. At 600 K the coefficient can be tens of μV/K off, since the sums count no state over 18 kT from the Fermi level. At 300 K the gap is too wide for the sums to give them.", "A null Seebeck coefficient at one doping is where the Fermi level would lie over 0.5 eV beyond the gap, which wasn't calculated.", "The highest power factor is sought among the dopings of 10¹⁷ to 10²¹ per cm³ that give the coefficient the carriers' own sign, and leave the Fermi level within 0.5 eV of the gap. At 300, 600 and 900 K it is still rising at one of those limits. At 300 and 600 K its coefficient is under 100 μV/K in size, so the carriers' own conduction of heat would leave a poor thermoelectric.", "The remaining notes are on the crystal's structure and ground state.", "At its size, the gap in r²SCAN+rVV10 is typically 20 to 40% too narrow, by our tests, and can be under half the real one."]}, "run_times": {"this_property": ["r²SCAN single point, 2 runs (8 atoms): 8 s (4×4×4 k-mesh) and 16 s (200 k-points) on 4 vCPUs (AMD EPYC).", "r²SCAN single point with band energies, 2 runs (8 atoms, 128 k-points): 13 s (bands at 3 k-points) and 30 s (bands at 97 k-points) on 4 vCPUs (AMD EPYC).", "r²SCAN+SOC single point with band energies, 7 runs (8 atoms, 5×5×5 k-mesh): from 13 s (bands at 5 k-points) to 41 s (bands at 106 k-points) on 16 vCPUs (AMD EPYC), summing to 2.8 min.", "Gaussian-process model of a hybrid's correction to the bands, 3 runs: 2 s each on 4 vCPUs (AMD EPYC), summing to 6 s.", "HSE06+SOC single point with band energies, 2 runs (8 atoms, 16 k-points, light settings): 2.9 min (bands at 15 k-points) and 3.7 min (bands at 19 k-points) on 16 vCPUs (AMD EPYC).", "BoltzTraP2, band interpolation and Boltzmann transport (8 atoms, 12 bands, 243 irreducible k-points): 13 s on 4 vCPUs (AMD EPYC).", "BoltzTraP2, band interpolation and search for valleys (8 atoms, 12 bands, 243 irreducible k-points): 9 s on 4 vCPUs (AMD EPYC).", "Together these used 2.6 vCPU-hours."]}}